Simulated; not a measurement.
{"fragment": "SiFI", "formula": "SiFI", "face": "PtSi(011)", "about": "Part of a network of reactions for the thermal atomic layer deposition of PtSi on itself. The slab was cut from the crystal at rev-vdW-DF2's lattice (a = 5.657, b = 3.626, c = 5.967 Å), and is 8.2 Å thick, with its lowest 50% of atoms held and Si outermost. In rev-vdW-DF2 it had the lowest surface energy of 37 endings of 9 low-index faces that aren't polar, each in its smallest cell, at chemical potentials midway between those of the film's equilibria with its two neighbouring solids. In rev-vdW-DF2's tests of this slab with Cl, CO and an adatom, a finer k-mesh than the energies' moved an energy of adsorption by up to 0.02 eV (1.4%), and more held layers by 0.11 eV (9.7%), where the percentages are of those energies' mean size.", "method": "Plane-wave PAW DFT. rev-vdW-DF2 made the structures and vibrations, from starts that learned potentials proposed, and r²SCAN+rVV10, optB88-vdW and RPBE are single points on those structures. optB88-vdW is close kin to rev-vdW-DF2, so their agreement shows little, and RPBE has no dispersion, so it binds large fragments too weakly. A star marks what is adsorbed. Each fragment is alone in its cell on a clean face, where a film that grows is crowded and rough. Energies are electronic, with no zero-point energy unless they say so. The slab is Pt48Si48, with its lowest 48 atoms held, in a cell of 1.58 nm² by 25 Å, with a dipole correction. Its k-mesh is 2×2 shifted for structures and 2×2 shifted for energies, which are extrapolated from a Gaussian smearing of 0.2 eV. Each energy had a search for lower electronic states. rev-vdW-DF2's also tested for a magnet, and the other methods have spin only where it found one. Free molecules and solids were relaxed in rev-vdW-DF2 too, in cells and meshes of their own, and each method has one cutoff for them and the slab. Atoms count as bonded within 1.22 times the sum of their covalent radii plus 0.1 Å, and hollows of different stacking aren't told apart. Wavenumbers are with the slab held still, so by the reduced mass the stretch of a bond to one of its atoms is too low, by up to about half where that atom is much the lighter.", "search": "The learned potential PET-MAD relaxed 112 starts, which were made by docking it at random sites. It then tried 64 changes to the lowest. Another learned potential relaxed 144 more starts. DFT relaxed 5 of the proposed structures.", "known_errors": ["Against 9 binding energies of H, O and small molecules on Ru, Rh and Ir, derived from measurements, the mean absolute error was 0.33 eV (29% of the mean size) in rev-vdW-DF2, 0.49 (43%) in r²SCAN+rVV10, 0.33 (29%) in optB88-vdW and 0.29 (25%) in RPBE. In rev-vdW-DF2, all of them were too strong. RPBE's error is mostly that of NH₃ and two alkanes, which it binds too weakly or not at all. In rev-vdW-DF2, 7 differences between them of over 0.2 eV (0.61 on average) were 25% off, and 100% had the right sign. So rev-vdW-DF2 missed our pass mark (0.2 eV and 25%, with differences under 50% off and 85% right in sign). Trends between faces are barely tested. No measured case had a halogen, a precursor or a large ligand, or was on Mo or a compound.", "A random 75 early fragments were searched again, about three times as hard and from another seed. In rev-vdW-DF2 that found a state over 0.1 eV lower (3% of a mean formation energy) in 6 of them, by at most 0.8 eV. The larger ones among them had had about 50 to 65 starts on PET-MAD, where later ones have 112."], "first_starts_that_became_something_else_on_PET-MAD": {"SiF* + I*": 13, "SiI* + F*": 9, "F* + I* + Si*": 7}, "formation_energy_eV": {"reaction": "HF(g) + SiH4(g) + HI(g) → SiFI* + 3 H2(g)", "rev-vdW-DF2": -2.64, "r²SCAN+rVV10": -2.72, "optB88-vdW": -2.7, "RPBE": -1.82, "range": "0.90 eV, 36% of their mean size (0.08 eV without RPBE)", "signs": "agree"}, "in_rev-vdW-DF2": {"bonded": "Si to 2 Pt and 1 Si", "bonds_to_the_slab_Å": {"Si2–Si(s)": [2.44], "Si2–Pt(s)": [2.46, 2.97]}, "own_bonds_Å": {"F1–Si2": 1.62, "Si2–I3": 2.52}, "bader_charge_e": 0.21, "bader_charges_e": {"F1": -0.87, "Si2": 1.52, "I3": -0.44}, "work_function_eV": {"clean": 5.07, "with_it": 5.25}, "d_band_centre_of_the_bonded_atoms_when_clean_eV": -3.4, "largest_move_of_a_slab_atom_Å": 0.33, "wavenumbers_cm-1": "24 31 72 127 153 186 282 350 793", "poses_and_their_eV_above_it_on_the_structures_mesh": [["Si to 2 Pt and 1 Si", 0.0], ["Si to 2 Si", 0.06], ["Si to 2 Si", 0.08], ["Si to 1 Pt and 1 Si; I to 1 Si", 0.11]], "structure_Å": "F1 0.00 0.00 2.15; Si2 0.11 1.25 1.12; I3 0.56 3.17 2.69; Pt(s) -0.20 2.94 -1.30; Pt(s) 1.78 0.88 -0.64; Si(s) -2.02 1.66 -0.01"}, "run_times": ["a search for a fragment's poses with the learned potential PET-MAD (99 atoms): 492 s on 16 vCPUs (AMD EPYC).", "relaxations with a learned potential, and not DFT (99 atoms): 21 s on one shared H100.", "rev-vdW-DF2 relaxation of a slab, 6 runs (96 to 99 atoms): 43 to 329 s each on 16 vCPUs (AMD EPYC, Intel Xeon).", "rev-vdW-DF2 single point on a slab, with a search for lower electronic states, 3 runs (96 to 99 atoms): 25 to 645 s each on 16 vCPUs (AMD EPYC, Intel Xeon).", "r²SCAN+rVV10 single point on a slab, with a search for lower electronic states, 2 runs (96 to 99 atoms): 137 to 193 s each on 16 vCPUs (AMD EPYC).", "optB88-vdW single point on a slab, with a search for lower electronic states, 2 runs (96 to 99 atoms): 42 to 160 s each on 16 vCPUs (AMD EPYC, Intel Xeon).", "RPBE single point on a slab, with a search for lower electronic states, 2 runs (96 to 99 atoms): 25 to 39 s each on 16 vCPUs (AMD EPYC).", "rev-vdW-DF2 force constants of an adsorbate by finite differences in the DFT code (99 atoms): 757 s on 16 vCPUs (AMD EPYC)."]}